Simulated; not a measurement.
{"formula": "Rb3VTe2Se2", "space_group": "Fmm2", "property": "refractive index and optical absorption", "method": {"name": "r²SCAN+rVV10 by independent particles, moved to HSE06's gap, without excitons, local fields, phonons or spin–orbit coupling", "program": "dft", "known_error": "In our tests on 54 crystals with direct gaps over 1.2 eV, it missed the refractive index measured below the gap by 3% on average, while Abbe numbers were about a quarter too high, and absorption near the edge was often only half the measured."}, "notes": ["If p, d or f levels of Te form a band edge, spin–orbit coupling mixes them, which can brighten a weak or forbidden transition, though not one that parity forbids, and can shrink the spread between polarisations.", "The onsets share the error of HSE06's gap. We have no test on such crystals, and in our tests on other compounds of early transition metals HSE06 was usually wider than the measured gap, mostly an edge of absorption, by 0.4 to 1.0 eV.", "Coordinates of k are in the reciprocal axes of the conventional cell.", "The remaining notes are on the crystal's structure and ground state.", "Without spin–orbit coupling, a narrow gap in r²SCAN+rVV10 of a compound of Sb, Te, Hg or Tl can be too wide as well as too narrow."], "caution": "Some of these results are doubtful; see the notes after them.", "structure": {"cell": {"a": 10.844, "b": 12.788, "c": 8.684}, "sites": [["Rb", "4a", 0, 0, 0], ["Rb", "8b", 0.25, 0.25, 0.0983], ["V", "4a", 0, 0, 0.5173], ["Te", "8c", 0, 0.164, 0.3527], ["Se", "8d", 0.1697, 0, 0.6672]], "relaxed_in": "r²SCAN+rVV10", "starting_structure": "a calculated one from the Open Quantum Materials Database"}, "values": {"refractive_index_at_long_wavelengths": 2.33, "electronic_permittivity": 5.44, "refractive_index_at_589_nm": 3.0, "refractive_index_at_589_nm_by_polarisation": {"along a": 2.84, "along b": 3.02, "along c": 3.15}, "birefringence_at_long_wavelengths": 0.068, "birefringence_at_589_nm": 0.318, "abbe_number": null, "onset_of_direct_absorption_at_1_per_μm_eV": 1.74, "onset_above_band_gap_eV": 0.03, "onset_of_direct_absorption_at_10_per_μm_eV": 2.14, "direct_absorption_at_589_nm_per_μm": 8.7, "efficiency_of_an_ideal_solar_cell_0.5_μm_thick_by_direct_absorption_percent": 27.4}, "ground_state": {"method": "r²SCAN+rVV10", "program": "dft", "energy_above_hull_meV_per_atom": 58, "magnetic_order": "none"}, "notes_on_the_results": {"notes": ["Every transition is moved up by 0.60 eV, which makes the least direct gap 1.70 eV, as in HSE06. That is also its band gap.", "The transition across r²SCAN+rVV10's least direct gap, at the zone-boundary point k = (0, 0, 1), is weak: its Kane energy 2|p|²/m is 0.41 eV, as a mean over polarisations (0.00 along a, 1.2 along b and 0.00 along c). The first transition at that point whose mean Kane energy is 1 eV or more lies 2.42 eV higher.", "Some polarisation reaches 1 per μm at 1.70 eV, and at 2.01 eV all of them do, a spread of 0.31 eV. By axis, it is first reached at 1.87 eV along a, 1.70 eV along b and 2.01 eV along c.", "Up to 9 eV, the mean ε₂, smoothed by 0.1 eV, has 5 peaks, of which the lowest in energy and the most prominent are 5.6 at 2.5 eV, 6.5 at 3.3 eV, 7.0 at 4.2 eV and 5.8 at 5.7 eV.", "Light of 589 nm lies above the direct gap, so the index there is the real part of a complex one, which we haven't tested and which can change fast with the wavelength. The mean index doesn't rise from 656 nm to 486, where it is 2.84 and 2.43, so it has no Abbe number.", "Sunlight (AM1.5G) offers 22.4 mA/cm² above the band gap of 1.70 eV, of which a film 500 nm thick on a mirror, with no reflection at its front, absorbs 21.2. With only the radiative loss of a perfect absorber with that gap, a film's efficiency would be 27.4%.", "Spin–orbit coupling, which is left out, narrows the least direct gap by 0.10 eV, and may move the onsets by as much."]}, "run_times": {"this_property": ["HSE06 single point (8 atoms, 4×4×4 k-mesh): 33 s on 16 vCPUs (Intel Xeon).", "r²SCAN+rVV10 single point with independent-particle optics (8 atoms, 4×4×4 k-mesh, 109 bands, k·p interpolation between the k-points): 1.7 min on 4 vCPUs (Intel Xeon).", "r²SCAN+rVV10 single point with independent-particle optics (8 atoms, 4×4×4 k-mesh, 1 k-point for the optics, 20 empty bands): 70 s on 4 vCPUs (Intel Xeon).", "Together these used 20 vCPU-minutes."]}}